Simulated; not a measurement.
{"formula": "La2Co3", "space_group": "P-3m1", "property": "optical response and colour of a metal", "method": {"name": "r²SCAN+rVV10", "program": "dft", "known_error": "In our tests on 21 metals, its reflectance near 633 nm missed the measured one by 4 percentage points in the median, but by 19 to 28 in copper, TiN and AuAl₂, and in an earlier test by 38 in VN."}, "notes": ["The spectrum is that of independent particles, without local fields or spin–orbit coupling. The free electrons' damping isn't calculated, but taken as 0.1 eV. The transitions between bands are smeared by 0.1 eV, and their lifetimes, which would smooth peaks and dips, are left out.", "A reflectance is a flat surface's at normal incidence, and the colour is that of its mirror reflection in daylight. They and ε are means over polarisations. The film is free-standing and has that mean ε, and the sunlight is AM1.5G. The sphere is far smaller than the wavelength, and a value for a range is a mean over photon energy. The dip is the lowest clear local minimum from 390 to 750 nm, and its place is only rough.", "These are the figures of the magnetic order that is given, and can change much with that order. The plasma energy and colour can be far off if the moments are false. r²SCAN+rVV10 misplaces the f levels of La, so the transitions from or to them are unreliable.", "The lowest plasmon is taken as the first energy at which ε₁ rises through zero with an ε₂ under 2, or under 5 if that zero is sharp. The strongest peak of energy loss can lie far higher. Over 8 eV ε₁ often grazes zero, so the plasmon can be many eV wide, and another zero could have counted. Its energy hasn't been tested against measurement.", "The remaining notes are on the crystal's structure and ground state.", "r²SCAN puts the magnetic metals Cr, Fe and Co too low in energy beside many of their compounds, so one that has been made can seem unstable, most of all where that element is among its competing phases.", "r²SCAN+rVV10 can give a metal moments that are too large, or that the real one lacks, and can choose the wrong order."], "caution": "The crystal's structure or ground state is in some doubt; see the notes after the results.", "structure": {"cell": {"a": 4.066, "c": 7.943}, "sites": [["La", "2d", "1/3", "2/3", 0.3027], ["Co", "1a", 0, 0, 0], ["Co", "2d", "1/3", "2/3", 0.9601]], "relaxed_in": "r²SCAN+rVV10", "starting_structure": "a calculated one from the Alexandria database"}, "values": {"unscreened_plasma_energy_of_free_electrons_eV": 3.12, "least_unscreened_plasma_energy_over_polarisations_eV": 1.69, "polarisation_of_plasmon_and_onset": "across c", "lowest_plasmon_eV": 8.74, "interband_onset_eV": null, "reflectance_percent": {"450 nm": 54, "550 nm": 58, "633 nm": 54, "650 nm": 54}, "permittivity_at_633_nm": {"ε1": 3.7, "ε2": 24}, "dip_in_reflectance": {"wavelength_nm": 500, "reflectance_percent": 52}, "interband_ε2": {"0.5 eV": 32, "0.75 eV": 40, "1 eV": 22, "1.25 eV": 25, "1.5 eV": 28, "2 eV": 24, "3 eV": 15, "5 eV": 5.4}, "colour_CIELAB": {"L*": 80, "a*": -1, "b*": 2, "C*": 3}, "sunlight_absorbed_by_an_opaque_piece_percent": 44, "daylight_through_a_10_nm_film_percent": 21, "width_of_hyperbolic_range_eV": 0.0, "absorption_of_a_small_sphere_in_water_um2_per_um3": {"400 to 700 nm": 14, "700 to 1350 nm": 4.9}, "mean_interband_ε2_from_800_to_2500_nm": 29}, "ground_state": {"method": "r²SCAN+rVV10", "program": "dft", "energy_above_hull_meV_per_atom": 37, "magnetic_order": "ferromagnetic"}, "notes_on_the_results": {"notes": ["The free electrons' plasma energy is 3.12 eV (3.6 across c and 1.7 along c). The plasmon is given for light polarised across c, where the crystal conducts best. That polarisation's ε₁ first rises through zero at 0.58 eV, but with an ε₂ of 47 that is too damped to count as a plasmon. The lowest zero that is sharp, or has little loss, is the plasmon at 8.74 eV.", "Up to 8 eV, the mean ε₂ of the transitions between bands has local peaks of 40 at 0.7 eV and 29 at 1.4 eV. For light polarised across c, the ε₂ of the transitions between bands is already over 1 at 0.3 eV, the lowest energy that is looked at, so no onset is given. A clear window, in which it stays under 1 just above the plasmon, is looked for only where the plasmon lies under 5 eV.", "At 633 nm, depending on the polarisation, it reflects 53% across c and 55% along c, a contrast of 2 points.", "The absorption of a small sphere of it in water has no strong, clear peak between 0.5 and 5 eV, but rises to 94 μm² per μm³ by 5 eV. The sphere's plasmon needs ε₁ near −3.5 and a small ε₂.", "From 2.11 eV to 3.12 eV, ε₁ is negative for one polarisation and positive for another, and that is the widest of several such stretches. But to count as hyperbolic it has to be larger in size than ε₂ in both, and no such range is 0.05 eV wide. Within that stretch it comes nearest at 2.54 eV, where ε is −2.8 + 17i across c and 2.7 + 17i along c.", "The remaining notes are on the crystal's structure and ground state.", "The crystal's strongest bonds, judged by their lengths, formed layers before its relaxation, and now form a three-dimensional network.", "Another structure of this formula, a measured one (COD 1524411) in space group Cmce, lies 5 meV per atom below the crystal."]}, "run_times": {"this_property": ["r²SCAN+rVV10 single point with independent-particle optics (5 atoms, 972 k-points, 113 bands, k·p interpolation between the k-points, spin-polarised): 53 s on 16 vCPUs (AMD EPYC)."]}}